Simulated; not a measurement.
{"formula": "K7O2ICl2", "space_group": "I4/mmm", "property": "orbital make-up of the electronic states", "method": {"name": "r²SCAN+rVV10, with Löwdin's projections of the states", "program": "our DFT code", "known_error": "In our tests on 61 crystals, our DFT code and VASP agreed within 0.05 eV on a centre and 1 point on a share nine times in ten, but another choice of orbitals often changes a share by 10 to 60% of itself, and typically moves a centre by 0.1 eV, or by 0.3 for an early metal's d and 0.7 for a metal's p."}, "notes": ["Our DFT code projects the states on free atoms' orbitals, made orthogonal by Löwdin's method, and our own script averages over energy, so counts and shares are approximate.", "A shell's centre is the mean energy of the middle 80% of its filled states, over all its element's atoms, and its marks are the means around their 10% and 90% points. Its count includes its share of the bonds, so a formally empty shell has one too.", "What a shell has below the lowest energy that is counted, as in the 2s bands of N, O and F, is left out, so its count can be short.", "Energies are from the valence-band top, and states are counted down to −12 eV, or −17 for K 3p. A shell may have gaps between its marks, so its centre is a mean and needn't be a level. Weight in a distant band can pull a mark far out, and the centre too.", "The shares of the highest filled and the lowest empty state are means over any states that are degenerate with them. Those within 0.3 eV can differ, since a flatter band nearby can outweigh that state.", "These states are calculated without spin–orbit coupling, which would split I 5p.", "The remaining notes are on the crystal's structure and ground state.", "The gap in r²SCAN+rVV10 is typically 20 to 30% too narrow, by our tests."], "caution": "Some of these results are doubtful; see the notes after them.", "values": {"filled_shells": {"K 3p": {"electrons_per_atom": 6.0, "centre_eV": -14.13, "lower_mark_eV": -14.9, "upper_mark_eV": -13.4}, "O 2p": {"electrons_per_atom": 5.4, "centre_eV": -0.52, "lower_mark_eV": -0.8, "upper_mark_eV": -0.2}, "I 5p": {"electrons_per_atom": 5.6, "centre_eV": -3.79, "lower_mark_eV": -4.1, "upper_mark_eV": -3.6}, "Cl 3p": {"electrons_per_atom": 5.8, "centre_eV": -4.41, "lower_mark_eV": -4.6, "upper_mark_eV": -4.3}}, "shares_within_0.3_eV_of_the_valence_band_top_percent": {"O 2p": 93, "the rest": 7}, "shares_within_0.3_eV_of_the_conduction_band_bottom_percent": {"O 2p": 3, "Cl 3p": 2, "the rest": 95}, "shares_of_the_highest_filled_state_percent": {"O 2p": 94, "the rest": 5}, "shares_of_the_lowest_empty_state_percent": {"O 2p": 1, "Cl 3p": 1, "the rest": 98}}, "structure": {"cell": {"a": 5.145, "c": 26.164}, "sites": [["K", "2a", 0, 0, 0], ["K", "4e", 0, 0, 0.1968], ["K", "8g", 0, 0.5, 0.1017], ["O", "4e", 0, 0, 0.1015], ["I", "2b", 0, 0, 0.5], ["Cl", "4e", 0, 0, 0.3159]], "relaxed_in": "r²SCAN+rVV10", "starting_structure": "a calculated one from the Alexandria database"}, "ground_state": {"method": "r²SCAN+rVV10", "program": "our DFT code", "energy_above_hull_meV_per_atom": 23, "magnetic_order": "none"}, "notes_on_the_results": {"notes": ["The highest energy at which K 3p holds most of the states is −12.87 eV, and the next band begins 8.25 eV above that.", "The rest of the states lies in shells that aren't named, such as most elements' outer s, or in no orbital, as between the atoms. At the conduction-band bottom it is so large that the named shells are a poor description. Most metals' empty p shells aren't projected on, so their neighbours' counts and shares take in part of that weight."]}, "run_times": {"this_property": ["Our DFT code, r²SCAN+rVV10 single point with density of states (12 atoms, 5×5×5 k-mesh, 11×11×11 k-mesh for the density of states): 26 s on 16 vCPUs (Intel Xeon)."]}}